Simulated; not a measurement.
{"step": "Co(tmeda)Cl2* → Co(CH3N(CH2)CH2CH2N(CH3)CH3)Cl2* + H*", "covered_by": "Si*, 24 in the cell, or 16.1 a nm²", "abbreviations": {"tmeda": "tetramethylethylenediamine, C6H16N2"}, "face": "CoSi₂(111)", "about": "Part of a network of reactions for the thermal atomic layer deposition of CoSi2 on itself. The slab was cut from the crystal at rev-vdW-DF2's lattice (a = 5.349 Å), and is 10.7 Å thick, with its lowest 50% of atoms held and Si outermost. In rev-vdW-DF2 it had the lowest surface energy of 18 endings of 9 low-index faces that aren't polar, each in its smallest cell, at chemical potentials midway between those of the film's equilibria with its two neighbouring solids. In rev-vdW-DF2's tests of this slab with Cl, CO and an adatom, a finer k-mesh than the energies' moved an energy of adsorption by up to 0.02 eV (1.6%), a wider cell (where the site was the same) by 0.01 eV (1.2%), and more held layers by 0.09 eV (7.5%), where the percentages are of those energies' mean size.", "method": "Plane-wave PAW DFT in our DFT code. rev-vdW-DF2 made the structures and vibrations, from starts that learned potentials proposed, and r²SCAN+rVV10, optB88-vdW and RPBE are single points on those structures. optB88-vdW is close kin to rev-vdW-DF2, so their agreement shows little. RPBE has no dispersion, so it binds large fragments too weakly, to the slab and to each other. A star marks what is adsorbed. Energies are electronic, with no zero-point energy unless they say so. PET-MAD ran with D3 dispersion. The slab is Co48Si96, with its lowest 72 atoms held, in a cell of 1.49 nm² by 32.5 Å, with a dipole correction. Its k-mesh is 2×2 shifted for structures and 3×3 shifted for energies, which are extrapolated from a Gaussian smearing of 0.2 eV. Each energy had a search for lower electronic states. rev-vdW-DF2's also tested for a magnet, and the other methods have spin only where it found one. In a bond or a structure the slab's atoms are marked (s) and the layer's (l), and z is from the slab's highest atom under the layer alone. Atoms count as bonded within 1.22 times the sum of their covalent radii plus 0.1 Å, and hollows of different stacking aren't told apart. Wavenumbers are with the slab held still, so by the reduced mass the stretch of a bond to one of its atoms is too low, by up to about half where that atom is much the lighter. The layer is held still too, so the stretch of a heavy atom's bond to one of its light atoms can be several times too low. The layer serves as the surface. Its atoms stay near their places in the lowest arrangement found in which all touch the slab, and none of the slab's moves by over about 1.8 Å. Each energy is taken against that layer alone. Whatever the equation names is added to the whole layer. Whether such a layer would form, or last at a process's temperature, isn't tested here. Each reactant and product is at its lowest found, in a cell of its own with the whole layer.", "the_layer_alone_in_rev-vdW-DF2": {"copies_by_their_bonds": {"Si to 1 Si": 12, "Si to 1 Co and 3 Si": 12}, "contacts_of_bonding_length_between_copies": {"Si–Si": 36}}, "search": "The learned potential PET-MAD began 18 scans and 40 guesses with the bonds half made, and refined the lowest. DFT tried 4 of its lowest paths, and a lower one may exist. Moves between sites are taken to be faster than the step.", "known_errors": ["Against 15 barriers of small molecules on Ru, Rh, Ir and NiAl, derived from measurements (three are those of functionals that match molecular beams, one of them RPBE), the mean absolute error was 0.41 eV (46% of the mean size) in rev-vdW-DF2, 0.50 (55%) in r²SCAN+rVV10, 0.35 (39%) in optB88-vdW and 0.16 (18%) in RPBE. On average rev-vdW-DF2 put the 7 from the gas 0.56 eV (77%) too low, the 5 splittings on the surface 0.29 eV (31%) too low and the 3 recombinations 0.28 eV (22%) too high. In rev-vdW-DF2, 29 differences between them of over 0.2 eV (0.87 on average) were 58% off, and 86% had the right sign. So rev-vdW-DF2 missed our pass mark (0.2 eV and 25%, with differences under 50% off and 85% right in sign). RPBE met it. Trends between faces are barely tested. No measured case had a halogen, a precursor or a large ligand, or was on Mo or a silicide.", "In all 26 whole reactions that were checked against tabulated enthalpies (of metal halides, carbonyls and RuO₄), all four methods put the way from the gaseous precursor to the film too far uphill, by a mean 1.6 to 1.9 eV a molecule (47% to 57% of the mean size). Their spread doesn't show this error, and how it's shared among the steps is unknown.", "That check is of clean faces. Among spectators only two values were checked, water's binding among O on Ru and CO's barrier to burning among O on Rh (with 0.44 of a layer, against the measured 0.5), and the mean absolute error was 0.18 eV (20% of the mean size) in rev-vdW-DF2, 0.33 (37%) in r²SCAN+rVV10, 0.18 (21%) in optB88-vdW and 0.27 (30%) in RPBE. These are too few for a pass.", "A lower arrangement may exist. A fragment that is no step's reactant has seldom had such a start.", "Of 161 random states and tops on covered faces, a search twice as long from another seed found one lower by over 0.1 eV for 29 (18%), by 1.12 eV at most, and only a higher one for 25. It found one for 1 of the 2 that had none.", "In 14 random cases with no spin in the narrower cells, VASP's r²SCAN+rVV10 gave the saddles' heights over their two ends within 0.008 eV of this program's on average (1.0% of their mean size), and 0.04 eV at worst."], "outcome": "On the lowest proposed path DFT couldn't converge this step's saddle, so the barrier is only an estimate, which may be too high or too low. The top is no stationary point: DFT relaxed it with its reacting coordinates held where PET-MAD's path was highest, and with springs on any other bond within the adsorbate that was about to part. ", "top_above_the_free_molecule_eV": {"clean": {"rev-vdW-DF2": -1.09, "r²SCAN+rVV10": -1.1, "optB88-vdW": -1.04, "RPBE": 0.78}}, "in_rev-vdW-DF2": {"apart": {}, "at_the_top": {"bonds_to_the_slab_Å": {"Co1–Si(l)": [2.36], "H25–Si(l)": [1.52], "Cl26–Si(l)": [2.2], "Cl27–Si(l)": [2.19]}, "own_bonds_Å": {"Co1–N6": 2.16, "C2–N6": 1.48, "N6–C7": 1.48, "N6–C11": 1.48, "C11–C14": 1.51, "C14–N17": 1.48, "N17–C18": 1.48, "N17–C22": 1.39, "Co1–Cl26": 2.52, "Co1–Cl27": 2.52}, "bader_charge_e": -1.24, "bader_charges_e": {"Co1": 0.57, "C2": 0.3, "N6": -0.94, "C7": 0.28, "C11": 0.31, "C14": 0.31, "N17": -1.04, "C18": 0.3, "C22": 0.31, "Cl26": -0.72, "Cl27": -0.72}, "work_function_eV": {"the_layer_alone": 5.13, "with_it": 3.29}, "moment_of_the_cell_μB": 1.16}}, "notes": ["Co(tmeda)Cl2* has no energy on this layer, as no state was found in which both stay whole.", "The two faces' tops are bound in unlike ways, so their difference includes a change of path."], "run_times": ["a search for a fragment's layers with the learned potential PET-MAD (179 atoms): 16,302 s on 16 vCPUs (Intel Xeon).", "anneals by molecular dynamics, and relaxations with a learned potential, and not DFT (168 atoms): 153 s on one shared H100.", "relaxations with a learned potential, and not DFT (168 atoms): 1 s on one shared H100.", "rev-vdW-DF2 relaxation of a slab in our DFT code, 2 runs (168 atoms): 102 to 139 s each on 16 vCPUs (AMD EPYC).", "rev-vdW-DF2 single point on a slab in our DFT code, with a search for lower electronic states, 3 runs (168 atoms): 45 to 819 s each on 16 vCPUs (AMD EPYC, Intel Xeon).", "a search for a fragment's poses with the learned potential PET-MAD (195 atoms): 4,820 s on 16 vCPUs (Intel Xeon).", "a search for a step's saddles with the learned potential PET-MAD (195 atoms): 6,074 s on 16 vCPUs (AMD EPYC).", "rev-vdW-DF2 search for a saddle and its ends in our DFT code, with the learned potential PET-MAD choosing the steps (195 atoms): 13,561 s on 16 vCPUs (AMD EPYC).", "r²SCAN+rVV10 single point on a slab in our DFT code, with a search for lower electronic states (168 atoms): 731 s on 16 vCPUs (Intel Xeon).", "optB88-vdW single point on a slab in our DFT code, with a search for lower electronic states (168 atoms): 122 s on 16 vCPUs (AMD EPYC).", "RPBE single point on a slab in our DFT code, with a search for lower electronic states (168 atoms): 120 s on 16 vCPUs (AMD EPYC).", "rev-vdW-DF2 single point on a slab in our DFT code, with a search for lower electronic states (195 atoms): 466 s on 32 vCPUs (AMD EPYC).", "r²SCAN+rVV10 single point on a slab in our DFT code, with a search for lower electronic states (195 atoms): 2,164 s on 32 vCPUs (Intel Xeon).", "optB88-vdW single point on a slab in our DFT code, with a search for lower electronic states (195 atoms): 435 s on 32 vCPUs (AMD EPYC).", "RPBE single point on a slab in our DFT code, with a search for lower electronic states (195 atoms): 416 s on 32 vCPUs (AMD EPYC).", "rev-vdW-DF2 force constants of an adsorbate by finite differences in our DFT code, 5 runs (195 atoms): 2,583 to 3,836 s each on 16 vCPUs (AMD EPYC, Intel Xeon)."]}